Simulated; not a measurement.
{"material": "amorphous Si₅₆La₂₉Al₁₅ oxide", "family": "silicate glasses and oxynitrides", "design": {"base": "Si", "second": "La", "second_percent": 29, "third": "Al", "third_percent": 15, "fourth": null, "fourth_percent": 0, "nitrogen": 0}, "nominal_atomic_percent": {"Al": 5.4, "La": 10.43, "O": 64.03, "Si": 20.14}, "method": "One cell of this glass, which learned potentials quenched from the melt and DFT then relaxed. One cell's values scatter about the glass's. Springs kept the hot anions from pairing. So fast a quench leaves more disorder than a real glass has, and the composition may really crystallise or unmix. VASP then calculated the cells in r²SCAN+rVV10 at one k-point, without spin. A cell counts as relaxed if no force is over 0.15 eV/Å. A learned potential proposes how the ions follow a strain or a field, and directions in which it slides are pinned. That can leave one cell's modulus a fifth too high. The moduli are Voigt's averages, an upper bound. Neighbours are counted within 1.32 times the cation's usual distance to its three nearest anions, and their means are over the cations. The mean bond length averages each kind of bond's median. The formation energy is from the elements' crystals and molecules, whose runs had their own cutoff and k-meshes, with no correction. The electrons' responses are plain r²SCAN's. The spectrum is of independent electrons on a finer mesh, with the empty bands raised by HSE06's shift. Tauc's line is fitted where α is 30,000 to 200,000 per cm, and no gap is given where it ends well below the cells' lowest transitions. The index is at 633 nm, from ε∞ in a finite field, with that spectrum's dispersion.", "check_against_measurements": {"summary": "Against measurements on dense films and bulk glasses of oxides and oxynitrides, this method's mean error, and its root-mean-square error in a change, were: density 1% low and 5% (45 cases); Young's modulus 18% low and 21% (29 cases); index 1% high and 3% (34 cases); dielectric constant κ 3% low and 37% (76 cases); Tauc gap 13% low and 23% (31 cases, and 1 with no value). Over amorphous materials of all sorts, they were 1% high and 2% for 50 bond lengths, and 1% high and 13% for 53 coordination numbers. No formation energy or thermal conductivity was compared.", "properties": {"density": {"bar": "met", "least_change_taken_as_resolved": "12%"}, "Young's modulus": {"bar": "missed, with an error in a change of 21% (23% among films), against a bar of 11% and 64% for predicting no change", "least_change_taken_as_resolved": "26%"}, "refractive index": {"bar": "missed, with an error in a change of 4.1% among films, against a bar of 3.5% and 19% for predicting no change", "least_change_taken_as_resolved": "7%"}, "dielectric constant κ": {"bar": "missed, with an error in a change of 37% (45% among films), against a bar of 15% and 90% for predicting no change", "least_change_taken_as_resolved": "57%"}, "Tauc gap": {"bar": "missed, with an error in a change of 23%, against a bar of 9% and 39% for predicting no change", "least_change_taken_as_resolved": "26%"}, "mean bond length": {"bar": "missed, with an error in a change of 2.7% among films, against a bar of 2% and 22% for predicting no change", "least_change_taken_as_resolved": "4%"}, "mean coordination number": {"bar": "missed, with an error in a change of 13% (15% among films), against a bar of 10% and 69% for predicting no change", "least_change_taken_as_resolved": "17%"}}}, "atoms_in_the_cell": {"Al": 6, "La": 10, "O": 64, "Si": 20}, "density_g_per_cm3": 3.779, "youngs_modulus_gpa": 74.622, "mean_coordination": 4.972, "mean_bond_length_angstrom": 2.031, "formation_energy_ev_per_atom": -3.26, "static_dielectric_constant": 10.757, "refractive_index": 1.697, "tauc_gap_ev": 6.533, "bulk_modulus_gpa": 62.953, "shear_modulus_gpa": 28.647, "electronic_dielectric_constant": 2.835, "hse06_gap_between_levels_at_gamma_ev": 5.965, "failures": [], "structure_from_the_learned_potential": {"cubic_cell_side_angstrom": 11.145, "positions_angstrom": {"Al": [[10.563, 3.648, 4.128], [1.507, 2.221, 6.16], [7.129, 0.341, 1.26], [8.205, 3.208, 1.901], [8.664, 2.44, 7.139], [1.998, 9.461, 7.596]], "La": [[4.118, 0.268, 10.265], [10.452, 9.897, 0.157], [2.132, 5.582, 5.899], [5.018, 1.87, 6.225], [9.929, 6.81, 2.899], [6.459, 4.352, 9.837], [7.879, 10.65, 8.74], [6.603, 8.427, 0.396], [9.422, 7.14, 8.514], [6.389, 5.387, 6.088]], "O": [[2.129, 0.533, 0.26], [4.518, 4.215, 4.932], [2.049, 2.679, 1.969], [5.756, 11.115, 7.661], [6.639, 10.993, 10.826], [2.761, 4.971, 3.129], [10.443, 8.812, 5.166], [6.317, 6.295, 8.514], [9.728, 3.28, 6.02], [8.137, 8.799, 7.234], [2.654, 9.366, 9.243], [10.126, 0.212, 3.989], [2.424, 3.841, 9.521], [6.186, 5.813, 0.569], [11.128, 1.078, 1.563], [11.038, 3.551, 10.27], [7.696, 4.697, 2.575], [5.319, 8.672, 8.31], [0.528, 10.367, 7.44], [9.445, 2.539, 3.055], [9.791, 5.199, 4.625], [4.78, 3.587, 2.3], [7.023, 2.843, 6.688], [11.13, 5.53, 6.937], [8.817, 0.351, 1.603], [5.059, 2.569, 10.979], [2.567, 1.012, 5.361], [3.506, 9.968, 6.808], [2.096, 7.751, 0.113], [8.152, 9.744, 4.7], [1.67, 9.659, 4.723], [4.551, 0.939, 1.857], [0.999, 7.035, 4.332], [0.028, 8.336, 9.692], [7.478, 7.186, 5.186], [5.39, 5.905, 3.153], [10.795, 7.202, 0.815], [9.884, 9.166, 2.636], [0.768, 5.933, 9.746], [4.801, 3.903, 8.244], [0.134, 4.475, 2.662], [8.671, 3.253, 0.26], [9.287, 0.753, 7.189], [4.4, 9.062, 11.123], [4.011, 10.358, 3.855], [8.488, 8.894, 10.269], [3.889, 6.954, 9.533], [6.826, 2.068, 1.726], [1.744, 4.849, 0.661], [3.583, 1.606, 8.487], [8.917, 5.29, 9.868], [5.77, 1.099, 4.227], [8.749, 2.908, 8.866], [5.9, 9.216, 5.817], [7.549, 7.258, 2.195], [8.548, 5.427, 7.053], [0.513, 1.785, 7.52], [10.237, 0.133, 9.439], [0.932, 3.282, 4.896], [1.482, 7.987, 6.699], [4.291, 6.55, 6.869], [2.65, 3.391, 6.91], [6.314, 10.338, 2.332], [1.892, 0.267, 2.926]], "Si": [[0.653, 7.241, 10.714], [6.688, 5.892, 2.113], [0.876, 8.365, 5.225], [1.642, 4.236, 2.151], [4.352, 4.659, 3.406], [9.647, 9.784, 4.111], [2.548, 10.92, 4.305], [5.207, 2.364, 1.402], [9.901, 1.005, 2.604], [5.06, 9.752, 7.089], [3.355, 3.191, 8.386], [1.212, 4.483, 10.321], [5.206, 0.051, 3.178], [1.633, 1.153, 1.63], [7.453, 8.684, 5.738], [9.825, 4.913, 6.242], [4.911, 7.071, 8.26], [9.44, 3.767, 10.068], [10.795, 0.485, 7.92], [3.274, 8.282, 10.284]]}}, "structure_relaxed_by_dft": {"cubic_cell_side_angstrom": 11.129, "positions_angstrom": {"Al": [[10.539, 3.637, 4.134], [1.514, 2.222, 6.146], [7.124, 0.342, 1.254], [8.182, 3.198, 1.916], [8.655, 2.452, 7.126], [1.991, 9.445, 7.587]], "La": [[4.101, 0.262, 10.233], [10.482, 9.893, 0.154], [2.139, 5.59, 5.882], [5.013, 1.878, 6.208], [9.928, 6.775, 2.864], [6.442, 4.333, 9.841], [7.865, 10.655, 8.735], [6.592, 8.428, 0.41], [9.345, 7.144, 8.532], [6.381, 5.362, 6.076]], "O": [[2.11, 0.516, 0.249], [4.514, 4.194, 4.928], [2.062, 2.676, 1.963], [5.742, 11.113, 7.664], [6.615, 10.992, 10.803], [2.752, 4.971, 3.132], [10.415, 8.792, 5.171], [6.336, 6.303, 8.539], [9.724, 3.281, 6.005], [8.119, 8.819, 7.212], [2.657, 9.345, 9.228], [10.126, 0.206, 3.993], [2.433, 3.825, 9.52], [6.176, 5.804, 0.576], [11.11, 1.092, 1.567], [11.028, 3.533, 10.269], [7.683, 4.691, 2.588], [5.314, 8.668, 8.304], [0.529, 10.359, 7.424], [9.417, 2.53, 3.064], [9.781, 5.203, 4.625], [4.769, 3.576, 2.296], [7.021, 2.865, 6.659], [0.013, 5.516, 6.928], [8.807, 0.335, 1.608], [5.046, 2.567, 10.96], [2.572, 1.009, 5.354], [3.496, 9.955, 6.795], [2.078, 7.743, 0.118], [8.13, 9.727, 4.655], [1.642, 9.655, 4.713], [4.532, 0.924, 1.847], [0.988, 7.027, 4.31], [0.033, 8.331, 9.647], [7.446, 7.173, 5.193], [5.38, 5.899, 3.158], [10.758, 7.181, 0.771], [9.905, 9.147, 2.624], [0.784, 5.916, 9.708], [4.805, 3.911, 8.23], [0.121, 4.455, 2.655], [8.647, 3.23, 0.274], [9.278, 0.766, 7.183], [4.391, 9.048, 11.124], [4.0, 10.317, 3.845], [8.469, 8.898, 10.246], [3.888, 6.938, 9.529], [6.807, 2.058, 1.73], [1.747, 4.851, 0.664], [3.584, 1.606, 8.462], [8.923, 5.284, 9.899], [5.749, 1.088, 4.217], [8.734, 2.907, 8.857], [5.883, 9.228, 5.8], [7.543, 7.257, 2.198], [8.545, 5.416, 7.062], [0.527, 1.794, 7.517], [10.239, 0.147, 9.434], [0.934, 3.261, 4.872], [1.487, 7.974, 6.683], [4.304, 6.538, 6.869], [2.65, 3.396, 6.896], [6.305, 10.316, 2.316], [1.893, 0.263, 2.916]], "Si": [[0.649, 7.225, 10.668], [6.68, 5.89, 2.122], [0.865, 8.351, 5.214], [1.636, 4.228, 2.152], [4.343, 4.649, 3.4], [9.64, 9.762, 4.1], [2.543, 10.898, 4.297], [5.189, 2.351, 1.402], [9.886, 1.001, 2.609], [5.049, 9.747, 7.083], [3.357, 3.194, 8.371], [1.216, 4.471, 10.311], [5.191, 0.032, 3.168], [1.634, 1.153, 1.623], [7.432, 8.685, 5.714], [9.827, 4.918, 6.242], [4.921, 7.061, 8.264], [9.429, 3.75, 10.074], [10.787, 0.495, 7.909], [3.267, 8.266, 10.282]]}}, "run_times": ["melt and quench on the learned potential PET-MAD-S 1.6 (with VASP's single points, to correct its pressure), 6 runs (100 to 103 atoms): 5,514 to 5,962 s each on 4 vCPUs (AMD EPYC).", "r²SCAN+rVV10 relaxation in VASP, 6 runs (100 to 103 atoms): 334 to 1,359 s each on 16 vCPUs (AMD EPYC, Intel Xeon).", "r²SCAN response to a field in VASP, 4 runs (100 to 103 atoms): 1,202 to 2,603 s each on 16 vCPUs (AMD EPYC, Intel Xeon).", "r²SCAN response to a field in VASP (again, by damped steps, as the Born charges had missed their sum rule), 2 runs (100 atoms): 2,965 to 3,405 s each on 16 vCPUs (AMD EPYC).", "r²SCAN+rVV10 force constants in VASP, 4 runs (100 to 103 atoms): 510 to 1,167 s each on 16 vCPUs (AMD EPYC).", "r²SCAN+rVV10 elastic constants in VASP, 6 runs (100 to 103 atoms): 1,259 to 1,653 s each on 16 vCPUs (AMD EPYC, Intel Xeon).", "HSE06 levels in VASP, 4 runs (100 to 103 atoms): 211 to 300 s each on 16 vCPUs (AMD EPYC, Intel Xeon).", "r²SCAN optical spectrum in VASP, 4 runs (100 to 103 atoms): 673 to 1,012 s each on 16 vCPUs (AMD EPYC, Intel Xeon)."]}